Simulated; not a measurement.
{"formula": "CsGdMgS3", "space_group": "Cmcm", "property": "magnetic ground state among collinear orders", "method": {"name": "r²SCAN+rVV10", "program": "dft", "known_error": "On compounds whose moments are Gd's in our tests, it told rightly whether a magnet has a net moment or is an antiferromagnet in 74 of 88, and gave a net moment to 14 of the 68 antiferromagnets. Its competing phases and elements may have used any of our builds. Put on one zero, their energies agreed within 0.13 meV per atom in nine of ten, but about one magnetic run in fifty ended in another state."}, "notes": ["The moments are spins alone, and a site's is that within a sphere whose radius is about 0.4 of its atom's shortest bond.", "The gap in r²SCAN+rVV10 is typically 20 to 30% too narrow, by our tests."], "caution": "Some of these results are doubtful; see the notes after them.", "values": {"magnetic_order": "antiferromagnetic", "kind_of_order_is_decided_in_this_method": true, "net_moment_μB_per_formula_unit": 0.0, "site_moments_μB": {"Gd": [6.97, -6.97]}, "list_of_orders": [{"order": "the ground state's order (spins opposed in all of the Gd–Gd pairs at 4.12 Å, all at 5.42 Å and half at 7.89 Å)", "energy_meV_per_magnetic_atom": -2.8}, {"order": "spins opposed in all of the Gd–Gd pairs at 4.12 Å, half at 5.42 Å and half at 7.89 Å", "energy_meV_per_magnetic_atom": -2.3}, {"order": "spins opposed in all of the Gd–Gd pairs at 4.12 Å, none at 5.42 Å and half at 7.89 Å", "energy_meV_per_magnetic_atom": -1.7}, {"order": "spins opposed in none of the Gd–Gd pairs at 4.12 Å, all at 5.42 Å and all at 7.89 Å", "energy_meV_per_magnetic_atom": -1.0}, {"order": "parallel spins", "energy_meV_per_magnetic_atom": 0}]}, "structure": {"cell": {"a": 4.123, "b": 15.237, "c": 10.847}, "sites": [["Cs", "4c", 0, 0.2632, 0.25], ["Gd", "4a", 0, 0, 0], ["Mg", "4c", 0, 0.5415, 0.25], ["S", "4c", 0, 0.9519, 0.25], ["S", "8f", 0, 0.3838, 0.5557]], "relaxed_in": "r²SCAN+rVV10", "starting_structure": "a calculated one from the Open Quantum Materials Database"}, "ground_state": {"method": "r²SCAN+rVV10", "program": "dft", "energy_above_hull_meV_per_atom": 42}, "notes_on_the_results": {"notes": ["By their coarse meshes of k-points, the list's energies can be several meV off.", "Spins are opposed in all of the Gd–Gd pairs at 4.12 Å and in all at 5.42 Å. The spins form alternating (112) layers, 3.2 Å apart. The pairs that S bridges at over 140° are Gd–S–Gd at 5.42 Å (150°), all opposed.", "This is the lowest state found from nine collinear starts. The list's distances and energies, per Gd, are from rougher runs with fewer k-points, on the structure relaxed from parallel spins. With the full k-points, and relaxed only where that promised a gain, this state lies 2.7 meV per Gd below parallel spins. Relaxing this order promised next to no gain, so its structure is the one to which the parallel start relaxed. The list leaves out further states, from −1.0 up."]}}